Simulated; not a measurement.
{"subject": "A step of wet etching: the Ge–H bond of GeH(GeH₃)₂–H, attacked in water by HO₂⁻, as an oxidant, with 4 further water molecules", "context": "The cluster is a free molecule that stands for one site of germanium, with no lattice to hold it. The etchant is met in the SC-1 clean. Clusters and etchants are crossed systematically, so this needn't be a workable etch, and one step's rate isn't a film's etch rate.", "cluster_smiles": "[GeH3][GeH:1]([GeH3])[H:2]", "etchant_smiles": "[O-:3][OH:4]", "numbered_atoms": "1 is the centre, 2 leaves it, and 3 or an atom like it attacks, and parts from 4. Protons on N, O, S and halogens are free to move, so the names are of the starting forms.", "total_charge": -1, "method": {"search": "A learned potential (OrbMol-v2), with a correction for the solvent that we fitted to DFT, searched at random for the complexes, intermediates and saddles, with protons passing directly or by way of the other molecules. It kept only paths on which the named etchant breaks the named bond, though a water may bind the centre too, and which leave the cluster's other bonds whole. So an attack by another of the molecules, on another bond or on a capping group may be faster. Most of that search ran on a quicker network that we taught to copy the potential, which then refined the lowest. A further search sought only a 1,2-shift, in which the oxidant's O binds one end of the bond, and the other end moves on to it as the oxidant splits. All structures are closed shells, so no path by way of radicals, or of the solid's own electrons and holes, was searched.", "structures_and_vibrations": "B3LYP-D4 in PySCF, in a C-PCM continuum of water with SMD's radii (but at least 2 Å for metals), then converged the lowest candidates, followed each saddle downhill to both its ends by relaxations in short steps, and gave the vibrations, by differences of its forces. Its basis is def2-SVP on H to F, and def2-TZVP on heavier atoms without the main groups' f functions, with diffuse functions on N, chalcogens and halogens. Every structure, vibration and energy here is from DFT or beyond. ", "energies": "Final energies are single points by PySCF, in the def2-TZVPD basis with density fitting, in SMD's continuum of water at 25 °C, with SMD18's radii for Br and I and at least 2 Å for each metal. Elements past Kr have def2's scalar-relativistic core potentials, and there is no other relativity, no spin–orbit coupling and no counterpoise correction. The second continuum is C-PCM, with 1.2 times the van der Waals radii (1.32 Å for H, and at least 2.4 Å for metals) and no surface tensions. The values in a vacuum are on the same structures. There most ions with two or more negative charges don't bind their last electrons, which only the basis holds in. CCSD(T) is a composite estimate of its basis limit in a vacuum, with ωB97M-V's solvation energy added: Hartree–Fock in quadruple zeta, MP2's correlation extrapolated from triple and quadruple zeta (both by PySCF), and Psi4's DLPNO-CCSD(T) less its local MP2 in triple zeta, with its normal cut-offs, but for a tight one on pairs and looser ones on triples. The bases are jun-cc-pV(n+d)Z for H, B to F and Al to Cl, cc-pwCVnZ for the d block, and aug-cc-pwCVnZ less its highest diffuse shell for the heavier p block, with core potentials from Cu on. The d block's outer cores and the heavier p block's d shells are correlated, and other cores are frozen. On 14 small reactions of ours, the local approximation was 0.014 eV (0.6% of their mean size) from canonical CCSD(T) on average, and at most 0.04 eV (3%), and bound every complex a little too weakly.", "charges_and_bond_orders": "Charges, Wiberg's bond orders (both in intrinsic atomic orbitals) and frontier levels are ωB97M-V's in SMD. Atoms are numbered by their lines in that point's own structure, and angles are in degrees.", "free_energies": "A free energy adds to each method's energy the zero-point and thermal terms of a rigid rotor and harmonic oscillator, with Grimme's free-rotor entropy for soft modes, at 1 mol/L. Each state is the lowest arrangement that was found for it, with no symmetry number or entropy of conformers, so values are for one bond. Changes of conformer and of hydrogen bonds, the moves of protons away from an intermediate's centre or within the reactants' and products' complexes, and a metal's uptake of water are all taken to be fast.", "barriers_and_rates": "The barrier is the largest rise in free energy along the path, from the separate reactants, their complex, or any intermediate that is reached before that rise's top. B3LYP-D4, with estimated thermal terms, judges which minima off the path are so reached. But where such a minimum seemed deep enough to raise the barrier, and its way in lay within about 30 kJ/mol of that top, ωB97M-V at 25 °C settles it for all methods. Every method's barrier is along the path that is lowest by ωB97M-V, which needn't be its own lowest. Rates are Eyring's, with no tunnelling or recrossing. The continuum is that of pure water at 25 °C at every temperature, which is a rough stand-in for a hot or concentrated bath, and its own entropy is counted in the energy. Bringing molecules together costs a gas's entropy here, so a barrier from the separate reactants probably grows too fast with temperature, by roughly 15 kJ/mol in 100 K, and these rates give no reliable activation energy."}, "known_errors": "These calculations missed their check against measurements, in every method. On 31 measured rates of molecules in water, ωB97M-V's barriers are 13 kJ/mol (17%) off on average, which is over a hundredfold in rate. It orders 49 of 53 clearly different pairs of molecules' rates rightly, but its differences are about as far off as the measured ones are large. Against 19 etch rates of Si, Ge and their compounds, each taken as one site's barrier, it's 27 kJ/mol (30%) off, and orders only 16 of 21 clear pairs rightly, so it doesn't predict selectivities. Its 22 activation energies are 30 kJ/mol (51%) too low on average. No molecule tested an oxidation, fluoride's attack on Si, or any bond of Si or Ge but Si–O, and nothing tested HfO₂, ZrO₂, a low-k film or any III–V compound but AlN. For bonds of Ge, ωB97M-V rightly makes SiGe slower than Si in TMAH, but with a barrier 40 kJ/mol (46%) too high. That of Ge in H₂O₂ is 57 (83%) too high, which wrongly makes it slower than Si there, though it really etches far faster. In our oxidations by peroxides, ωB97M-V is on average 14 kJ/mol (about 12% of the barrier) above CCSD(T) at 100 highest saddles whose O–O is over 1.7 Å, by up to 49, but on average level with it at 292 shorter ones. So a barrier with a long O–O is probably too high, and its choice between two mechanisms with unlike O–O lengths is unreliable. The products' complex is the lowest oxidised form that was found, which may lie further steps beyond the last saddle. In our own tests, three new searches in place of the one, with an earlier and less thorough way of following them up, moved 102 barriers by 4 kJ/mol (6%) on average, 13 of them by over 10, and by at most 26. Converging and vibrating the structures again in a triple-zeta basis on every atom moved 21 smaller cases' barriers by 1.2 kJ/mol (1.4%) on average, and by at most 4. The forces leave out the grid's response. Adding it, on a finer grid, moved 34 structures' free energies by 0.3 kJ/mol on average (0.4% of a typical barrier), and by at most 3.", "separate_reactants": {"about": "The zero of every level is the cluster alone at 1 mol/L, and the etchant together with its waters at 1 mol/L, each in the continuum. The etchant's waters are arranged as in a further search, for forms with fewer hydrogen bonds, whose softer vibrations lower the free energy. ", "cluster": {"centre": "Ge2", "centre's_charge": 0.15, "centre's_neighbours": [{"atoms": "Ge2–H7", "group": "H, which leaves", "length_ang": 1.546, "bond_order": 0.97, "charge": -0.08}, {"atoms": "Ge2–Ge1", "group": "GeH₃", "length_ang": 2.437, "bond_order": 0.99, "charge": 0.28, "angle_from_the_leaving_atom": 110}, {"atoms": "Ge2–Ge3", "group": "GeH₃", "length_ang": 2.437, "bond_order": 0.99, "charge": 0.28, "angle_from_the_leaving_atom": 110}, {"atoms": "Ge2–H8", "group": "H", "length_ang": 1.546, "bond_order": 0.97, "charge": -0.08, "angle_from_the_leaving_atom": 107}], "highest_filled_eV": -9.348, "lowest_empty_eV": 1.337}, "etchant_with_its_waters": {"molecules": "HO₂⁻ + 4 H₂O", "highest_filled_eV": -9.033, "imaginary_modes_counted_as_real_per_cm": ["29i"]}}, "mechanism": "oxidation in one step", "lowest_path_found": [{"point": "the reactants' complex", "molecules": "Ge₃H₈ + HO₂⁻ + 4 H₂O", "free_energy_at_25_C_kJ_per_mol": {"ωB97M-V": 35.3, "PBE0-D3(BJ)": 33.6, "r²SCAN-D4": 33.8, "LC-ωPBE-D3(BJ)": 36.4, "ωB97M-V in C-PCM": 41.0}, "energy_without_thermal_terms_by_ωB97M-V_kJ_per_mol": -29.9, "centre": "Ge2", "centre's_charge": 0.14, "centre's_neighbours": [{"atoms": "Ge2–H4", "group": "H, which leaves", "length_ang": 1.547, "bond_order": 0.96, "charge": -0.08}, {"atoms": "Ge2–Ge1", "group": "GeH₃", "length_ang": 2.437, "bond_order": 0.99, "charge": 0.28, "angle_from_the_leaving_atom": 109}, {"atoms": "Ge2–Ge3", "group": "GeH₃", "length_ang": 2.436, "bond_order": 0.99, "charge": 0.27, "angle_from_the_leaving_atom": 110}, {"atoms": "Ge2–H14", "group": "H", "length_ang": 1.548, "bond_order": 0.97, "charge": -0.07, "angle_from_the_leaving_atom": 107}], "imaginary_modes_counted_as_real_per_cm": ["18i"]}, {"point": "saddle 1", "what": "Between the two ends of its descents, Ge2–O5 forms, H4–O5 forms, Ge2–H4 breaks and O5–O6 breaks.", "unstable_mode_per_cm": "746i", "that_mode_mostly_changes": ["H4–O5", "Ge2–H4", "O5–O6"], "free_energy_at_25_C_kJ_per_mol": {"ωB97M-V": 150.1, "PBE0-D3(BJ)": 119.4, "r²SCAN-D4": 85.9, "LC-ωPBE-D3(BJ)": 174.8, "ωB97M-V in C-PCM": 159.0}, "energy_without_thermal_terms_by_ωB97M-V_kJ_per_mol": 84.6, "centre": "Ge2", "centre's_charge": 0.17, "centre's_neighbours": [{"atoms": "Ge2–H4", "group": "H, which leaves", "length_ang": 1.663, "bond_order": 0.61, "charge": 0.07}, {"atoms": "Ge2–Ge1", "group": "GeH₃", "length_ang": 2.435, "bond_order": 0.99, "charge": 0.28, "angle_from_the_leaving_atom": 111}, {"atoms": "Ge2–Ge3", "group": "GeH₃", "length_ang": 2.437, "bond_order": 0.98, "charge": 0.28, "angle_from_the_leaving_atom": 106}, {"atoms": "Ge2–O5", "group": "O(O)", "length_ang": 2.886, "bond_order": 0.16, "charge": -0.62, "hydrogen_bonds_accepted": 2, "angle_from_the_leaving_atom": 9}, {"atoms": "Ge2–H14", "group": "H", "length_ang": 1.549, "bond_order": 0.96, "charge": -0.07, "angle_from_the_leaving_atom": 104}], "other_changing_bonds": [{"atoms": "H4–O5", "length_ang": 1.274, "bond_order": 0.34}, {"atoms": "O5–O6", "length_ang": 1.81, "bond_order": 0.6}]}, {"point": "the products' complex", "molecules": "Ge₃H₇O⁻ + 5 H₂O", "free_energy_at_25_C_kJ_per_mol": {"ωB97M-V": -313.3, "PBE0-D3(BJ)": -319.9, "r²SCAN-D4": -321.7, "LC-ωPBE-D3(BJ)": -314.1, "ωB97M-V in C-PCM": -321.1}, "energy_without_thermal_terms_by_ωB97M-V_kJ_per_mol": -389.3, "centre": "Ge2", "centre's_charge": 0.59, "centre's_neighbours": [{"atoms": "Ge2–H4", "group": "H(O), which leaves", "length_ang": 3.942, "bond_order": 0, "charge": 0.4}, {"atoms": "Ge2–Ge1", "group": "GeH₃", "length_ang": 2.449, "bond_order": 0.94, "charge": 0.21}, {"atoms": "Ge2–Ge3", "group": "GeH₃", "length_ang": 2.448, "bond_order": 0.94, "charge": 0.22}, {"atoms": "Ge2–O5", "group": "O", "length_ang": 1.783, "bond_order": 0.87, "charge": -0.95, "hydrogen_bonds_accepted": 3}, {"atoms": "Ge2–H14", "group": "H", "length_ang": 1.557, "bond_order": 0.91, "charge": -0.12}], "imaginary_modes_counted_as_real_per_cm": ["17i"]}], "barrier": {"at_25_C_kJ_per_mol": {"ωB97M-V": 150.1, "PBE0-D3(BJ)": 119.4, "r²SCAN-D4": 85.9, "LC-ωPBE-D3(BJ)": 174.8, "ωB97M-V in C-PCM": 159.0}, "range_over_the_methods_kJ_per_mol": 88.9, "that_range_as_percent_of_ωB97M-V's_barrier": 59, "by_ωB97M-V_it_runs": "from the separate reactants to saddle 1", "its_parts_by_ωB97M-V_kJ_per_mol": {"energy_in_a_vacuum": 85.0, "the_continuum": -0.4, "zero_point_energy": 3.4, "thermal_enthalpy": -4.7, "minus_T_times_entropy": 66.8}, "the_same_rise_by_the_structures'_B3LYP-D4_kJ_per_mol": 115.0}, "rates": [{"celsius": 25, "barrier_by_ωB97M-V_kJ_per_mol": 150.1, "log10_of_the_rate_per_second_with_1_mol_per_L_of_etchant": {"ωB97M-V": -13.5, "PBE0-D3(BJ)": -8.1, "r²SCAN-D4": -2.3, "LC-ωPBE-D3(BJ)": -17.8, "ωB97M-V in C-PCM": -15.1}, "log10_of_the_dilute_rate_constant_from_the_separate_reactants_by_ωB97M-V_L_per_mol_s": -13.5}, {"celsius": 80, "barrier_by_ωB97M-V_kJ_per_mol": 161.7, "log10_of_the_rate_per_second_with_1_mol_per_L_of_etchant": {"ωB97M-V": -11.1, "PBE0-D3(BJ)": -6.5, "r²SCAN-D4": -1.6, "LC-ωPBE-D3(BJ)": -14.7, "ωB97M-V in C-PCM": -12.4}}], "net_reaction": {"about": "That bond's reaction with the neutral reagent, between separate molecules in the continuum with no explicit water, each at 1 mol/L but for water, which is pure. The path's own products may differ from these, as by taking up water. Against eight measured equilibria, ωB97M-V's net reactions are 28 kJ/mol (109%) too favourable for the four in which HF replaces a borate's OH, and 6 (47%) off on average for the rest.", "smiles": "OO + [GeH3][GeH2][GeH3] >> O + [OH][GeH]([GeH3])[GeH3]", "free_energy_at_25_C_kJ_per_mol": {"ωB97M-V": -351.1, "PBE0-D3(BJ)": -346.7, "r²SCAN-D4": -348.1, "LC-ωPBE-D3(BJ)": -351.4, "CCSD(T)": -360.8, "ωB97M-V in C-PCM": -342.4}, "energy_without_thermal_terms_by_ωB97M-V_kJ_per_mol": -367.5}, "starts_in_the_search": 10984, "doubts": ["Some of these results are doubtful; see the notes after them."], "series": ["Ge–H, with H or GeH₃ on the centre, in which what changes is the number of GeH₃ groups on the centre", "MH–H with two M′H₃ groups, in which what changes is the elements M and M′", "GeH(GeH₃)₂–H with each etchant"], "structures_ang": {"the separate cluster": ["Ge 0.078 -1.775 1.013", "Ge -0.942 0.286 0.205", "Ge 0.616 1.564 -1.163", "H 1.325 -1.458 1.865", "H -0.905 -2.591 1.881", "H 0.518 -2.656 -0.175", "H -2.202 -0.053 -0.624", "H -1.400 1.145 1.406", "H -0.028 2.865 -1.689", "H 1.074 0.728 -2.376", "H 1.867 1.945 -0.344"], "the reactants' complex": ["Ge -2.638 -1.273 -0.567", "Ge -1.843 -1.234 1.736", "Ge 0.581 -1.219 1.975", "H -2.441 -0.003 2.459", "O -0.479 1.672 -2.148", "O 0.126 1.126 -0.934", "O -1.061 2.509 0.974", "O 2.461 2.295 -0.679", "O 3.658 -0.245 -0.872", "O 1.149 -1.141 -1.732", "H -1.695 -2.090 -1.471", "H -2.764 0.150 -1.149", "H -4.039 -1.921 -0.632", "H -2.394 -2.484 2.464", "H 0.960 -1.421 3.460", "H 1.201 0.106 1.499", "H 1.205 -2.375 1.167", "H -0.624 1.945 0.264", "H -1.635 1.897 1.457", "H -1.355 1.249 -2.155", "H 2.459 2.705 0.199", "H 1.540 1.888 -0.779", "H 3.362 0.685 -0.745", "H 2.831 -0.692 -1.163", "H 0.723 -1.844 -1.221", "H 0.712 -0.285 -1.407"], "saddle 1": ["Ge -1.727 1.118 -1.889", "Ge -1.984 0.980 0.529", "Ge -3.268 -0.965 1.241", "H -0.502 0.842 1.272", "O 0.695 0.452 1.467", "O 2.362 0.041 2.042", "O 0.464 -1.820 0.077", "O 3.963 -1.001 0.099", "O 1.758 1.787 -0.577", "O 1.973 -0.635 -1.947", "H -1.125 -0.188 -2.436", "H -0.818 2.298 -2.290", "H -3.112 1.330 -2.537", "H -2.581 2.290 1.100", "H -4.747 -0.820 0.825", "H -3.202 -1.143 2.771", "H -2.696 -2.232 0.573", "H 2.076 -0.631 2.681", "H 0.526 -0.980 0.626", "H -0.485 -1.953 -0.063", "H 3.376 -0.646 0.817", "H 3.400 -0.943 -0.700", "H 1.336 1.320 0.209", "H 1.058 2.357 -0.928", "H 1.893 0.285 -1.604", "H 1.368 -1.140 -1.356"], "the products' complex": ["Ge -3.211 -0.938 0.332", "Ge -1.665 0.946 0.094", "Ge -1.525 2.228 2.176", "H 1.706 0.573 2.103", "O -0.047 0.324 -0.328", "O 1.911 0.953 1.237", "O 0.258 -2.248 -0.177", "O 3.887 -0.515 -0.081", "O 0.955 0.562 -2.698", "O 2.285 -1.798 -2.030", "H -4.677 -0.467 0.469", "H -2.874 -1.776 1.585", "H -3.135 -1.885 -0.890", "H -2.162 1.874 -1.053", "H -2.916 2.727 2.629", "H -0.608 3.465 2.035", "H -0.952 1.352 3.313", "H 1.110 0.717 0.650", "H -0.543 -2.656 -0.538", "H 0.083 -1.245 -0.215", "H 3.210 0.001 0.414", "H 3.372 -0.988 -0.773", "H 0.529 0.529 -1.771", "H 1.527 1.343 -2.687", "H 1.896 -0.967 -2.392", "H 1.588 -2.108 -1.405"]}, "notes_on_the_results": {"doubts": ["The structures' own method gives a barrier 35 kJ/mol lower, so ωB97M-V's own saddle may lie elsewhere."]}, "run_times": ["search by a learned potential (OrbMol-v2) plus a model of solvation, 2 runs (26 atoms): 425 to 595 s each on 32 vCPUs (AMD EPYC).", "convergence of saddles, with the descents to their ends, by B3LYP-D4 in C-PCM water, in PySCF, 2 runs (26 atoms): 965 to 1,008 s each on 8 vCPUs (AMD EPYC, Intel Xeon).", "relaxation of the lowest candidates by B3LYP-D4 in C-PCM water, in PySCF, 2 runs (26 atoms): 503 to 551 s each on 8 vCPUs (AMD EPYC).", "vibrations by B3LYP-D4 in C-PCM water, in PySCF, 4 runs (12 to 26 atoms): 214 to 1,263 s each on 16 vCPUs (AMD EPYC).", "def2-TZVPD single points in PySCF, in four functionals in SMD water, and in ωB97M-V also in C-PCM and a vacuum, 10 runs (3 to 26 atoms): 18 to 1,353 s each on 4 vCPUs (AMD EPYC, Intel Xeon).", "search by a learned potential (OrbMol-v2) plus a model of solvation, 4 runs (11 to 15 atoms): 18 to 593 s each on 16 vCPUs (AMD EPYC).", "relaxation of the lowest candidates by B3LYP-D4 in C-PCM water, in PySCF, 6 runs (3 to 15 atoms): 17 to 150 s each on 4 vCPUs (AMD EPYC, Intel Xeon).", "vibrations by B3LYP-D4 in C-PCM water, in PySCF, 5 runs (3 to 15 atoms): 7 to 315 s each on 4 vCPUs (AMD EPYC, Intel Xeon).", "search by a learned potential (OrbMol-v2) plus a model of solvation, 2 runs (3 to 4 atoms): 10 to 60 s each on 4 vCPUs (AMD EPYC)."]}